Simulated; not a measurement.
{"formula": "C20H13BrO5", "space_group": "P-1", "property": "orbital make-up of the electronic states", "method": {"name": "r²SCAN+rVV10, with Löwdin's projections of the states", "program": "our DFT code", "known_error": "In our tests on 61 crystals, our DFT code and VASP agreed within 0.05 eV on a centre and 1 point on a share nine times in ten, but another choice of orbitals often changes a share by 10 to 60% of itself, and typically moves a centre by 0.1 eV, or by 0.3 for an early metal's d and 0.7 for a metal's p."}, "notes": ["Our DFT code projects the states on free atoms' orbitals, made orthogonal by Löwdin's method, and our own script averages over energy, so counts and shares are approximate.", "A shell's centre is the mean energy of the middle 80% of its filled states, over all its element's atoms, and its marks are the means around their 10% and 90% points. Its count includes its share of the bonds, so a formally empty shell has one too.", "What a shell has below the lowest energy that is counted, as in the 2s bands of N, O and F, is left out, so its count can be short.", "Energies are from the valence-band top, and states are counted down to −12 eV. A shell may have gaps between its marks, so its centre is a mean and needn't be a level. Weight in a distant band can pull a mark far out, and the centre too.", "The shares of the highest filled and the lowest empty state are means over any states that are degenerate with them. Those within 0.3 eV can differ, since a flatter band nearby can outweigh that state.", "The rest of the states lies in shells that aren't named, such as most elements' outer s, or in no orbital, as between the atoms.", "These states are calculated without spin–orbit coupling, which would split Br 4p."], "caution": "The crystal's structure or ground state is in some doubt; see the notes after the results.", "structure": {"cell": {"a": 7.477, "b": 10.013, "c": 10.597, "alpha": 76.6, "beta": 81.07, "gamma": 83.89}, "sites": [["C", "2i", 0.0075, 0.1923, 0.1708], ["C", "2i", 0.0148, 0.6647, 0.8672], ["C", "2i", 0.0557, 0.8992, 0.2387], ["C", "2i", 0.0591, 0.0263, 0.6689], ["C", "2i", 0.0665, 0.7461, 0.2742], ["C", "2i", 0.0733, 0.875, 0.706], ["C", "2i", 0.1153, 0.5893, 0.7824], ["C", "2i", 0.1168, 0.1154, 0.0785], ["C", "2i", 0.151, 0.9623, 0.1236], ["C", "2i", 0.1719, 0.799, 0.6205], ["C", "2i", 0.1926, 0.6567, 0.6589], ["C", "2i", 0.2424, 0.4612, 0.3931], ["C", "2i", 0.2599, 0.6816, 0.2459], ["C", "2i", 0.2776, 0.8795, 0.0455], ["C", "2i", 0.3308, 0.7424, 0.1042], ["C", "2i", 0.3498, 0.9307, 0.9146], ["C", "2i", 0.4529, 0.6629, 0.0346], ["C", "2i", 0.457, 0.2919, 0.683], ["C", "2i", 0.4698, 0.8478, 0.8471], ["C", "2i", 0.4772, 0.2862, 0.0949], ["H", "2i", 0.0493, 0.3851, 0.0372], ["H", "2i", 0.1308, 0.478, 0.8106], ["H", "2i", 0.131, 0.5068, 0.4522], ["H", "2i", 0.2108, 0.3589, 0.3885], ["H", "2i", 0.2323, 0.8518, 0.5249], ["H", "2i", 0.2683, 0.5986, 0.5912], ["H", "2i", 0.311, 0.0346, 0.8668], ["H", "2i", 0.3667, 0.4529, 0.4376], ["H", "2i", 0.3823, 0.3494, 0.1488], ["H", "2i", 0.4004, 0.235, 0.779], ["H", "2i", 0.4117, 0.2515, 0.6075], ["H", "2i", 0.41, 0.4005, 0.6733], ["H", "2i", 0.4944, 0.5595, 0.0833], ["O", "2i", 0.0638, 0.3199, 0.6827], ["O", "2i", 0.1344, 0.0893, 0.5645], ["O", "2i", 0.1743, 0.1765, 0.9681], ["O", "2i", 0.2688, 0.5392, 0.2611], ["O", "2i", 0.3491, 0.7246, 0.3363], ["Br", "2i", 0.4296, 0.0821, 0.3285]], "relaxed_in": "r²SCAN+rVV10", "starting_structure": "a measured one from the Crystallography Open Database"}, "values": {"filled_shells": {"C 2p": {"electrons_per_atom": 2.6, "centre_eV": -5.08, "lower_mark_eV": -9.5, "upper_mark_eV": -1.2}, "H 1s": {"electrons_per_atom": 0.7, "centre_eV": -5.45, "lower_mark_eV": -9.8, "upper_mark_eV": -2.5}, "O 2p": {"electrons_per_atom": 4.4, "centre_eV": -3.66, "lower_mark_eV": -7.3, "upper_mark_eV": -0.7}, "Br 4p": {"electrons_per_atom": 5.0, "centre_eV": -2.14, "lower_mark_eV": -5.3, "upper_mark_eV": -0.6}}, "shares_within_0.3_eV_of_the_valence_band_top_percent": {"O 2p": 56, "C 2p": 35, "Br 4p": 2, "H 1s": 2, "the rest": 4}, "shares_within_0.3_eV_of_the_conduction_band_bottom_percent": {"C 2p": 65, "O 2p": 32, "the rest": 2}, "shares_of_the_highest_filled_state_percent": {"O 2p": 53, "C 2p": 37, "Br 4p": 4, "H 1s": 2, "the rest": 4}, "shares_of_the_lowest_empty_state_percent": {"C 2p": 65, "O 2p": 32, "the rest": 2}}, "ground_state": {"method": "r²SCAN+rVV10", "program": "our DFT code", "energy_above_hull_meV_per_atom": 295, "magnetic_order": "none"}, "notes_on_the_results": {"notes": ["The remaining notes are on the crystal's structure and ground state.", "Its volume ends 7% smaller than in the measured structure from which it began. The calculation leaves out thermal and zero-point expansion.", "In our tests on crystals of molecules, so narrow a gap in r²SCAN+rVV10 was typically 25 to 40% narrower than HSE06's, which may itself be too narrow."]}, "run_times": {"this_property": ["Our DFT code, r²SCAN+rVV10 single point with density of states (78 atoms, 36 k-points, 288-point k-mesh for the density of states): 3.1 min on 16 vCPUs (AMD EPYC)."]}}